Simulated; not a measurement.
{"formula": "ScTiSnC", "space_group": "P6_3mc", "property": "orbital make-up of the electronic states", "method": {"name": "r²SCAN, with Löwdin's projections of the states", "program": "our DFT code", "known_error": "In our tests on 61 crystals, our DFT code and VASP agreed within 0.05 eV on a centre and 1 point on a share nine times in ten, but another choice of orbitals often changes a share by 10 to 60% of itself, and typically moves a centre by 0.1 eV, or by 0.3 for an early metal's d and 0.7 for a metal's p."}, "notes": ["Our DFT code projects the states on free atoms' orbitals, made orthogonal by Löwdin's method, and our own script averages over energy, so counts and shares are approximate.", "A shell's centre is the mean energy of the middle 80% of its filled states, over all its element's atoms, and its marks are the means around their 10% and 90% points. Its count includes its share of the bonds, so a formally empty shell has one too.", "Energies are from the Fermi level, and states are counted down to −17 eV. A shell may have gaps between its marks, so its centre is a mean and needn't be a level. Weight in a distant band can pull a mark far out, and the centre too.", "Densities of states are of both spins, and are converged to about 5%, except beside narrow peaks and in dips. Those at the Fermi level are averaged over about 0.1 eV, so beside a steep edge they take in its tail.", "The rest of the states lies in shells that aren't named, such as most elements' outer s, or in no orbital, as between the atoms. Most metals' empty p shells aren't projected on, so their neighbours' counts and shares take in part of that weight.", "The d shell of Sc is wide enough to take in part of the neighbours' states, so its weight in the filled states and at the Fermi level can be too high.", "These states are calculated without spin–orbit coupling, which would split Sn 5p."], "values": {"filled_shells": {"Sc 3d": {"electrons_per_atom": 1.9, "centre_eV": null, "lower_mark_eV": null, "upper_mark_eV": -0.4}, "Ti 3d": {"electrons_per_atom": 2.8, "centre_eV": -2.33, "lower_mark_eV": null, "upper_mark_eV": -0.4}, "Sn 5s": {"electrons_per_atom": 1.5, "centre_eV": -7.4, "lower_mark_eV": -10.1, "upper_mark_eV": -3.1}, "Sn 5p": {"electrons_per_atom": 2.9, "centre_eV": null, "lower_mark_eV": null, "upper_mark_eV": -1.2}, "C 2p": {"electrons_per_atom": 3.4, "centre_eV": -2.96, "lower_mark_eV": -4.3, "upper_mark_eV": -2.1}}, "states_at_the_fermi_level_per_eV_per_atom": 0.29, "mean_states_per_eV_per_atom_in_ranges_from_the_fermi_level": {"−1.5 to 0 eV": 0.3, "−0.3 to 0 eV": 0.3, "0 to 0.3 eV": 0.33, "0 to 1.5 eV": 0.55}, "shares_at_the_fermi_level_percent": {"Ti 3d": 49, "Sc 3d": 32, "Sn 5p": 11, "C 2p": 3, "Sn 5s": 2, "the rest": 4}, "states_at_the_fermi_level_per_eV_per_atom_of_its_element": {"Sc 3d": 0.37, "Ti 3d": 0.56, "Sn 5s": 0.018, "Sn 5p": 0.12, "C 2p": 0.032}}, "structure": {"cell": {"a": 3.25, "c": 14.305}, "sites": [["Sc", "2b", "1/3", "2/3", 0], ["Ti", "2b", "1/3", "2/3", 0.337], ["Sn", "2b", "1/3", "2/3", 0.6752], ["C", "2a", 0, 0, 0.4104]], "relaxed_in": "r²SCAN", "starting_structure": "a calculated one from the Open Quantum Materials Database"}, "ground_state": {"method": "r²SCAN", "program": "our DFT code", "energy_above_hull_meV_per_atom": 44, "magnetic_order": "none"}, "notes_on_the_results": {"notes": ["Part of Sc 3d lies far down, among the s bands, which pull its lower mark down to −7.4 eV, and can pull its centre too, which comes out at −2.37 eV, so neither is given as a value.", "Part of Sn 5p lies far down, among the s bands, which pull its lower mark down to −7.4 eV, and can pull its centre too, which comes out at −3.00 eV, so neither is given as a value.", "Part of Ti 3d lies far down, among the s bands, which pull its lower mark down to −6.2 eV, so that isn't given as a value.", "Within 1.5 eV of the Fermi level the density of states, per eV and atom and averaged over about 0.1 eV, is highest (1.08) at +1.15 eV. Within 1.5 eV of the Fermi level it is lowest (0.15) at −1.10 eV."]}, "run_times": {"this_property": ["Our DFT code, r²SCAN single point with density of states (8 atoms, 507 k-points, 2,645-point k-mesh for the density of states): 57 s on 4 vCPUs (AMD EPYC)."]}}